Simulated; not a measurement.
{"formula": "LaGaSe2", "space_group": "Cm", "property": "lattice thermal conductivity", "of": {"temperature_K": 300}, "method": {"name": "the phonons' Boltzmann equation with three-phonon, four-phonon and isotope scattering, and wave-like tunnelling between branches, on forces from r²SCAN+rVV10", "program": "The DFT code, phono3py 4.13 and FourPhonon 1.3, with our own scripts for the force constants", "known_error": "In our test of r²SCAN near 300 K on 44 crystals that are bonded in three dimensions, it lay typically 13% above single crystals' measured values and 50% above polycrystals', and one in ten was off by a factor of 2."}, "notes": ["The crystal is taken as perfectly ordered, and any mixing of its elements on one kind of site, as in a solid solution, would usually lower the conductivity, and greatly if their masses differ widely.", "The conductivity is a mean over directions, for the perfect lattice as it is at 0 K, whether or not that survives to this temperature.", "The force constants were fitted to the forces in 178 randomly displaced supercells, with Born charges found by perturbation theory with r²SCAN.", "The strongest bonds set the cubic forces' share, which says little of a loosely held atom.", "The carriers' medians are weighted by the heat that each mode carries, and that of the free path needn't be the product of the other two. These medians follow whichever modes still carry the heat, so more scattering can raise them.", "Branches are counted from the lowest at each wavevector.", "The phonons' mesh has 1,386 wavevectors, and a listed mode's share of the heat is that of all its equivalent wavevectors together. The modes nearest Γ also stand for the longer waves that the mesh misses, so their shares, and those of the lowest frequencies, depend on the mesh.", "Tunnelling between branches is in the conductivity, and is left out of the shares of the heat and of the medians.", "An element's sites are numbered in the order in which the structure lists them.", "Wavevectors q are in the reciprocal axes of the conventional cell."], "caution": "The crystal's structure or ground state is in some doubt; see the notes after the results.", "values": {"conductivity_W_per_m_K": 2.4, "conductivity_by_axis_W_per_m_K": {"a": 2.2, "b": 2.6, "c": 2.5}, "principal_conductivities_W_per_m_K": [2.2, 2.5, 2.6], "isotopically_pure_conductivity_W_per_m_K": 2.5, "conductivity_in_100_nm_grains_W_per_m_K": 1.7, "conductivity_by_axis_within_one_100_nm_grain_W_per_m_K": {"a": 1.6, "b": 1.8, "c": 1.6}, "frequency_below_which_heat_is_carried_in_100_nm_grains_cm-1": {"50%": 53, "90%": 113}, "percent_of_heat_by_the_lowest_three_branches_in_100_nm_grains": 67, "lattice_thermal_diffusivity_mm2_per_s": 1.5, "isochoric_heat_capacity_MJ_per_m3_K": 1.62, "heat_carriers": {"median_free_path_nm": 31, "median_speed_km_per_s": 2.2, "median_lifetime_ps": 13, "percent_of_heat_capacity_that_carries_half_the_heat": 0.77}, "frequency_below_which_heat_is_carried_cm-1": {"50%": 42, "90%": 104}, "percent_of_heat_by_frequency_cm-1": {"0 to 20": 16, "20 to 40": 32, "40 to 60": 22, "60 to 80": 10, "80 to 100": 8, "100 to 120": 7, "over 120": 5}, "percent_of_heat_by_branch": {"1": 23, "2": 27, "3": 27, "4": 3, "5": 3, "6": 2, "7 to 24": 14}, "modes_that_carry_the_most_heat": [{"branch": 3, "at": "q = (0, 1/7, 0)", "equivalent_wavevectors": 2, "frequency_cm-1": 22, "speed_km_per_s": 3.9, "lifetime_ps": 78, "percent_of_heat": 3.2}, {"branch": 3, "at": "q = (0, 1/7, 1/11)", "equivalent_wavevectors": 4, "frequency_cm-1": 34, "speed_km_per_s": 4.3, "lifetime_ps": 31, "percent_of_heat": 2.3}, {"branch": 3, "at": "q = (1/9, 0, 0)", "equivalent_wavevectors": 2, "frequency_cm-1": 19, "speed_km_per_s": 4.0, "lifetime_ps": 70, "percent_of_heat": 2.3}, {"branch": 3, "at": "q = (0, 0, 1/11)", "equivalent_wavevectors": 2, "frequency_cm-1": 26, "speed_km_per_s": 4.7, "lifetime_ps": 41, "percent_of_heat": 2.2}, {"branch": 1, "at": "q = (1/9, 1/7, 0)", "equivalent_wavevectors": 4, "frequency_cm-1": 16, "speed_km_per_s": 2.2, "lifetime_ps": 88, "percent_of_heat": 1.8}, {"branch": 1, "at": "q = (0, 1/7, 0)", "equivalent_wavevectors": 2, "frequency_cm-1": 14, "speed_km_per_s": 2.5, "lifetime_ps": 100, "percent_of_heat": 1.7}, {"branch": 3, "at": "q = (1/9, 0, −1/11)", "equivalent_wavevectors": 2, "frequency_cm-1": 25, "speed_km_per_s": 4.3, "lifetime_ps": 37, "percent_of_heat": 1.6}, {"branch": 2, "at": "q = (0, 0, 1/11)", "equivalent_wavevectors": 2, "frequency_cm-1": 13, "speed_km_per_s": 2.4, "lifetime_ps": 110, "percent_of_heat": 1.5}], "heat_capacity_weighted_anharmonic_linewidth_percent_of_frequency": 1.7, "cubic_forces_at_classical_thermal_displacements_percent_of_harmonic": 19, "four_phonon_percent_of_heat_carrying_phonons_scattering": 6, "tunnelling_percent_of_conductivity": 5}, "structure": {"cell": {"a": 8.378, "b": 8.583, "c": 5.889, "beta": 110.98}, "sites": [["La", "4b", 0, 0.2485, 0], ["Ga", "2a", 0.0628, 0, 0.4199], ["Ga", "2a", 0.6527, 0, 0.413], ["Se", "2a", 0.2163, 0, 0.8639], ["Se", "2a", 0.7129, 0, 0.8549], ["Se", "4b", 0.3564, 0.2606, 0.4234]], "relaxed_in": "r²SCAN+rVV10", "starting_structure": "a calculated one from the Alexandria database"}, "ground_state": {"method": "r²SCAN+rVV10", "program": "dft", "energy_above_hull_meV_per_atom": 31, "magnetic_order": "none"}, "notes_on_the_results": {"notes": ["The direction of the lowest principal value lies 8° from a.", "The conductivity would be 6% higher without four-phonon scattering, and unchanged in the relaxation-time approximation.", "Our own correction for the longest sound waves, which phono3py's mesh samples poorly, gives 12% of the conductivity.", "The grains' walls are taken to scatter every phonon. The conductivity in grains includes 0.12 W/(m K) of tunnelling, which was calculated again with the walls' scattering added to the modes' widths. The values by axis within one grain include tunnelling.", "Tunnelling isn't calculated again for the mean values without four-phonon scattering and with one isotope of each element, but is held at 0.12 W/(m K).", "By the fitted force constants, the lowest optical mode at Γ is 63 cm⁻¹, moving the atoms mostly along a, with 69% of its kinetic energy on Ga (35% on Ga1 and 34% on Ga2), 20% on La and 11% on Se; and the lowest mode of the waves that double the cell, at q = (1/2, 1/2, 0), is 48 cm⁻¹, with 51% of its kinetic energy on Ga (26% on Ga1 and 25% on Ga2), 32% on Se (20% on Se3) and 18% on La. A mode can be low because its atoms are heavy, so these shares needn't show which atom is held most loosely.", "A separate calculation of its harmonic spectrum, by frozen waves, found no imaginary mode at its own wavevectors.", "The remaining notes are on the crystal's structure and ground state.", "At its size, the gap in r²SCAN+rVV10 is typically 20 to 40% too narrow, by our tests, and can be under half the real one."]}, "run_times": {"this_property": ["Drawing of randomly displaced supercells: 1 s on 4 vCPUs (Intel Xeon).", "r²SCAN+rVV10 single point, 142 runs: from 6 s (32 atoms, 2×2×2 k-mesh) to 49 s (40 atoms, 12 k-points) on 16 vCPUs, summing to 34 min.", "r²SCAN+rVV10 single point, 40 runs: from 18 s (24 atoms, 2×2×2 k-mesh) to 40 s (24 atoms, 12 k-points) on 4 vCPUs (Intel Xeon), summing to 21 min.", "r²SCAN DFPT permittivity and Born charges with their ground state (8 atoms, 120 k-points, further k-points of its own for the field's response): 62 s on 16 vCPUs (AMD EPYC).", "phono3py and FourPhonon, phonon Boltzmann transport with three-phonon scattering and randomly sampled four-phonon processes, after a fit of force constants to given forces (8 atoms, 1,386 three-phonon q-points): 5.2 min on 16 vCPUs (AMD EPYC).", "Together these used 12 vCPU-hours."]}}